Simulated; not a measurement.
{"formula": "K4LiCu3F12", "space_group": "Im-3m", "property": "electric field gradients and quadrupole couplings", "method": {"name": "r²SCAN", "program": "dft", "known_error": "In our tests on 74 crystals, none a known magnet or with a U, 83 quadrupole couplings lay typically 10% from the measured ones, but small ones can be far off, and in four salts with nearly degenerate d orbitals Fe's Mössbauer splittings were mostly 1.6 to 3 times too large."}, "notes": ["The gradients are for atoms at rest. Vzz is the tensor's principal value of largest size. A coupling is the size of eQVzz/h, for the isotope's tabulated quadrupole moment Q (Stone, IAEA, INDC(NDS)-0833, 2021). A site's number counts its element's sites in the structure's order.", "The remaining notes are on the crystal's structure and ground state.", "r²SCAN can choose the wrong magnetic order, or give one to a crystal that really has none."], "caution": "Some of these results are doubtful; see the notes after them.", "values": {"sites": {"K": {"Vzz_1e21_V_per_m2": -0.36, "asymmetry": 0.81, "isotope": "39K", "quadrupole_coupling_size_MHz": 0.532, "highest_NQR_line_MHz": 0.293}, "Li": {"Vzz_1e21_V_per_m2": -0.067, "asymmetry": 0.0, "isotope": "7Li", "quadrupole_coupling_size_MHz": 0.065, "highest_NQR_line_MHz": 0.033}, "Cu": {"Vzz_1e21_V_per_m2": -15.9, "asymmetry": 0.57, "Vzz_axis": "along ⟨100⟩ (towards a neighbouring F)", "isotope": "63Cu", "quadrupole_coupling_size_MHz": 84.4, "highest_NQR_line_MHz": 44.4}, "F1": {"Vzz_1e21_V_per_m2": 14.7, "asymmetry": 0.0}, "F2": {"Vzz_1e21_V_per_m2": 11.4, "asymmetry": 0.0}}}, "structure": {"cell": {"a": 7.984}, "sites": [["K", "8c", 0.25, 0.25, 0.25], ["Li", "2a", 0, 0, 0], ["Cu", "6b", 0, 0.5, 0.5], ["F", "12d", 0.25, 0, 0.5], ["F", "12e", 0.2629, 0, 0]], "relaxed_in": "r²SCAN", "starting_structure": "a calculated one from the Alexandria database"}, "ground_state": {"method": "r²SCAN", "program": "dft", "energy_above_hull_meV_per_atom": 0, "magnetic_order": "antiferromagnetic", "kind_of_order_is_decided_in_this_method": false}, "notes_on_the_results": {"notes": ["By Löwdin's projections, Cu's d orbitals hold 9.08 electrons, and dxy + dx²−y² − (dxz + dyz)/2 − dz² is −0.49, with z along the axis of Vzz. These counts move charge from anions to cations, so they compare only between sites with like neighbours, and to about 0.03 electron. A positive imbalance makes Vzz more positive, but uneven p orbitals, which aren't counted, often outweigh it.", "The gradients are those of the magnetic state, whose order, uneven filling of the orbitals or slight distortion can give a site a gradient or an asymmetry that the structure's symmetry forbids. Where it makes a site's atoms differ, the largest is given. Vzz runs from −15.9 to +5.3 at Cu and from +13.2 to +14.7 at F1. An NQR line leaves out the hyperfine field of that order, which would split it.", "Where the asymmetry is near 1, Vzz's sign and axis say little.", "The remaining notes are on the crystal's structure and ground state.", "The magnetic order is undecided, since the states that were compared may fill their orbitals differently.", "In its magnetic order, a distortion strains the crystal by up to 1.8% and shifts atoms by up to 0.06 Å, which is averaged out in the structure that is given.", "Without a U, the gap in r²SCAN of a compound with moments on an open d shell can be several times too narrow."]}, "run_times": {"this_property": ["r²SCAN single point with electric field gradients (40 atoms, 256 k-points, spin-polarised): 2.6 min on 16 vCPUs (Intel Xeon).", "r²SCAN single point (40 atoms, 256 k-points, spin-polarised): 2.5 min on 16 vCPUs (Intel Xeon).", "Together these used 81 vCPU-minutes."]}}